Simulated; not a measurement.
{"subject": "Diffusion of one Pt adatom on two layers of pseudomorphic Ru on Pt(111)", "series": ["Adatoms on two layers of pseudomorphic Ru on Pt(111), in which the adatom changes", "Pt adatoms on Pt(111), with a pseudomorphic cap beneath them, in which the cap changes"], "substrate": "The cell has Pt₄₈Ru₃₂ and one adatom, in 11.10 × 11.10 Å at 60°, and is 24.6 Å high. It was cut from the fcc crystal (a = 3.926 Å in r²SCAN+rVV10), with close-packed rows along x, and its lowest 32 atoms are held. The added element's arrangement is a chosen model, begun on the sites that continue the metal's own stacking, and wasn't compared with others, such as mixed, clustered or misfitted ones. The clean slab was relaxed in each semilocal method, also from one random shake, which found nothing lower by over 0.02 eV. No other reconstruction was tried, whatever the real face does.", "method": {"r²SCAN+rVV10": "Plane-wave PAW in the DFT code, with a cutoff of 570 eV (the middle of a smooth one), 3 × 3 k-points centred on Γ, Gaussian smearing of 0.15 eV extrapolated to zero, and a dipole correction. Sites and saddles were run without spin, unless a test of each found a lower magnetic state. Each site and saddle is converged to 0.03 eV/Å on DFT's own forces, and each saddle's DFT curvature along its path is negative or nearly zero, unless a doubt says otherwise. Forces had an SCF tolerance of 1e-6 eV an atom, which is looser than the default. Each energy had the default, and the program's search for lower electronic states.", "PBEsol": "Converged in the same way at its own lattice constant (-0.2%), with a cutoff of 420 eV. Its points began at r²SCAN+rVV10's, and it had no search of its own for other sites or paths.", "RPBE": "Converged in the same way at its own lattice constant (+1.7%), with a cutoff of 420 eV. Its points began at r²SCAN+rVV10's, and it had no search of its own for other sites or paths.", "search": "The learned potential PET-MAD-S v1.6.0, corrected to this case's 14 r²SCAN+rVV10 points, proposed the structures. From 6 unlike places it found 2 sites and traced 2 paths between sites, and 1 exchange with one surface atom, of which DFT followed the lowest if it came within about 0.6 eV of the hops. Every energy here is DFT's, but which sites a saddle joins, and the stability of each point in other directions, rest on that corrected potential. An exchange that DFT didn't follow can still end far below the adatom's lowest site.", "left_out": "The energies have no zero-point or thermal part, and no spin–orbit coupling. The cell is neutral, and the surface has no defects but those named."}, "known_errors": ["No measurement on a strained, capped, alloyed or partly covered metal was compared. Against 87 measured barriers on flat faces, mostly of metals, r²SCAN+rVV10's median error is 26% (0.08 eV), more often too high than too low, which misses our mark of 20%. Between cases that share an adatom or a substrate and differ by over 0.1 eV, it has the right order in 169 of 186 pairs, with a mean error of 47% of the mean difference. The measurements have errors too, and those of different laboratories sometimes differ severalfold. On the 67 that all three have, the median errors are 25% in r²SCAN+rVV10, 26% in PBEsol and 19% in RPBE.", "Against 26 measured adsorption energies of metal atoms, nearly all on metals, r²SCAN+rVV10's median error is 26% (0.53 eV; always guessing the measured median gives 15%), and it binds too strongly in 21. That misses our mark of 10%.", "A harder search from other starts, begun on another potential, was made for 24 random cases of this sort. It changed none of 31 barriers by over 0.03 eV, and 2 more had a value in only one of the searches. Rearranged structures are only met by chance, and it met one over 0.1 eV below the usual search's lowest in 1 of those cases. In one its lowest site was 1.6 eV (20%) higher.", "In 15 random cases on flat metals, two more layers with a finer k-mesh and more vacuum changed barriers by a mean of 0.01 eV (2% of their mean size) and at most 0.03 eV, and adsorption energies by a mean of 0.04 eV (1% or less of their mean size) and at most 0.14 eV. In 1 case the larger cell gave no barrier. In one more the two cells' lowest sites were unlike structures, 2.8 eV apart.", "In 11 random cases on flat metals, a wider cell changed barriers by a mean of 0.01 eV (3% of their mean size) and at most 0.07 eV, and adsorption energies by a mean of 0.04 eV (1% of their mean size) and at most 0.11 eV. In one more the two cells' lowest sites were unlike structures, 1.1 eV apart."], "meanings": "An adsorption energy is from the clean slab and the free atom, and is negative where the atom binds. A barrier for hopping is the highest saddle on the lowest route that was found from the adatom's lowest site to a copy of it, less that site's energy. A structure counts as rearranged, and not as a site, if an atom of the slab has left its place, or if the adatom lies over 2 Å below where it would touch the slab from above (by covalent radii).", "energies_eV": {"barrier for hopping, in the easiest direction": {"r²SCAN+rVV10": 0.486, "PBEsol": 0.47, "RPBE": 0.382}, "adsorption energy": {"r²SCAN+rVV10": -5.692, "PBEsol": -5.965, "RPBE": -4.723}}, "agreement_between_methods": ["The barrier for hopping spans 0.104 eV among these 3 methods, or 23% of their mean size.", "The adsorption energy spans 1.242 eV among these 3 methods, or 23% of their mean size.", "They agree on the sign of each energy that more than one of them gives."], "rates_per_second": {"about": "At 25, 100, 250 and 400 °C, for crossing one copy of that saddle from the site that its barrier counts from, by transition-state theory with no tunnelling or recrossing. The prefactors haven't been checked against measurements, and an error of 0.1 eV in a barrier changes a rate 49-fold at 25 °C and 5.6-fold at 400 °C.", "hopping, in the easiest direction": {"prefactor": "6.2e12, 7.8e12, 1.1e13, 1.4e13 (assumed to be kT/h, so these rates may be tenfold off or more)", "r²SCAN+rVV10": "3.8e4, 2.1e6, 2.3e8, 3.2e9", "PBEsol": "7.1e4, 3.5e6, 3.2e8, 4.2e9", "RPBE": "2.2e6, 5.4e7, 2.3e9, 1.9e10", "fastest_over_slowest": "57, 25, 10, 6"}}, "routes_in_r²SCAN+rVV10": {"barrier for hopping, in the easiest direction": "Routes of this height span the whole plane. On the corrected potential one of them has 2 moves, of 1.6 and 1.6 Å, and advances by (-2.8, 0.0) Å."}, "sites_and_saddles_in_r²SCAN+rVV10": {"lowest site": {"place": "an hcp hollow (above an atom of the second layer)", "nearest_neighbours_A": "3 Ru at 2.51", "height_over_the_clean_slab's_outermost_atom_A": 1.78, "most_displaced_atom_of_the_slab": "Ru, by 0.21 Å", "adatom's_Bader_charge_e": -0.46, "adatom's_Hirshfeld_moment_muB": 0.0, "change_in_the_work_function_eV": 0.0, "atoms_around_the_adatom_A": "Pt 0.00 0.00 0.00; Ru 0.00 -1.81 -1.74; Ru -1.56 0.90 -1.74; Ru 1.56 0.90 -1.74; Ru -2.79 -1.61 -1.78; Ru 0.00 3.22 -1.78; Ru 2.79 -1.61 -1.78; Ru 0.00 0.00 -3.72"}, "saddle of the hop": {"energy_over_the_lowest_site_eV": 0.486, "place": "0.2 Å from an fcc hollow (above no atom of the second layer)", "nearest_neighbours_A": "2 Ru at 2.54, 1 Ru at 2.69", "height_over_the_clean_slab's_outermost_atom_A": 2.06, "most_displaced_atom_of_the_slab": "Ru, by 0.09 Å", "adatom's_Bader_charge_e": -0.45, "adatom's_Hirshfeld_moment_muB": 0.0, "change_in_the_work_function_eV": -0.03, "adatom's_rough_share_of_the_motion_along_the_path": 0.42, "atoms_around_the_adatom_A": "Pt 0.00 0.00 0.00; Ru -0.26 1.48 -2.05; Ru 1.16 -0.96 -2.05; Ru -1.52 -0.88 -2.04; Ru 2.56 1.48 -2.04; Ru -0.20 -3.34 -2.05; Ru -2.99 1.50 -2.05"}, "other site 1": {"energy_over_the_lowest_site_eV": 0.47, "place": "an fcc hollow (above no atom of the second layer)", "nearest_neighbours_A": "3 Ru at 2.59", "height_over_the_clean_slab's_outermost_atom_A": 2.09, "most_displaced_atom_of_the_slab": "Ru, by 0.06 Å", "adatom's_Bader_charge_e": -0.44, "adatom's_Hirshfeld_moment_muB": 0.0, "change_in_the_work_function_eV": -0.04, "atoms_around_the_adatom_A": "Pt 0.00 0.00 0.00; Ru -1.34 -0.77 -2.08; Ru 0.00 1.54 -2.08; Ru 1.34 -0.77 -2.08; Ru 0.00 -3.21 -2.08; Ru 2.78 1.60 -2.08; Ru -2.78 1.61 -2.08"}}, "clean_surface": {"work_function_eV": {"r²SCAN+rVV10": 4.74, "PBEsol": 4.82, "RPBE": 4.46}, "top_layer's_d_band_centre_from_the_Fermi_level_eV": {"r²SCAN+rVV10": {"Ru": -1.55}}}, "free_atom": {"moment_muB": {"r²SCAN+rVV10": 2.0, "PBEsol": 2.0, "RPBE": 2.0}, "has_fractional_occupations_in": ["PBEsol"]}, "run_times": ["r²SCAN+rVV10 relaxation of a bulk metal in the DFT code (1 atoms): 10 s on 8 vCPUs (AMD EPYC).", "r²SCAN+rVV10 relaxation of a clean slab (80 atoms): 1,372 s on 16 vCPUs (AMD EPYC).", "search for sites and paths on the learned potential PET-MAD-S v1.6.0 (81 atoms): 258 s on 8 vCPUs (AMD EPYC).", "r²SCAN+rVV10 single points that steer the search in the DFT code, 3 runs (81 atoms): 597 to 698 s each on 16 vCPUs (Intel Xeon, Intel Xeon 6975P-C).", "search for sites and paths on the learned potential PET-MAD-S v1.6.0, corrected to the DFT points so far, 2 runs (81 atoms): 230 to 331 s each on 8 vCPUs (AMD EPYC).", "r²SCAN+rVV10 points that settle a minimum, and its search for lower states, in the DFT code, 2 runs (81 atoms): 2,930 to 3,806 s each on 16 vCPUs (Intel Xeon, Intel Xeon Platinum 8488C).", "r²SCAN+rVV10 points that settle a saddle, and its search for lower states, in the DFT code (81 atoms): 5,338 s on 16 vCPUs (Intel Xeon).", "r²SCAN+rVV10 single point of a clean slab, with the search for lower states, in the DFT code (80 atoms): 2,159 s on 16 vCPUs (Intel Xeon).", "r²SCAN+rVV10 states of a free atom in the DFT code (1 atoms): 323 s on 8 vCPUs (AMD EPYC).", "PBEsol relaxation of a bulk metal in the DFT code (1 atoms): 7 s on 8 vCPUs (AMD EPYC).", "PBEsol relaxation of a clean slab, 2 runs (80 atoms): 26 to 302 s each on 16 vCPUs (AMD EPYC).", "PBEsol single point of a clean slab, with the search for lower states, in the DFT code (80 atoms): 579 s on 16 vCPUs (Intel Xeon).", "PBEsol states of a free atom in the DFT code (1 atoms): 16 s on 8 vCPUs (AMD EPYC).", "PBEsol points that settle a minimum, and its search for lower states, in the DFT code (81 atoms): 574 s on 16 vCPUs (Intel Xeon).", "PBEsol points that settle a saddle, and its search for lower states, in the DFT code (81 atoms): 622 s on 16 vCPUs (Intel Xeon).", "RPBE relaxation of a bulk metal in the DFT code (1 atoms): 8 s on 8 vCPUs (AMD EPYC).", "RPBE relaxation of a clean slab, 2 runs (80 atoms): 28 to 320 s each on 16 vCPUs (AMD EPYC).", "RPBE single point of a clean slab, with the search for lower states, in the DFT code (80 atoms): 1,865 s on 16 vCPUs (Intel Xeon).", "RPBE states of a free atom in the DFT code (1 atoms): 24 s on 8 vCPUs (AMD EPYC).", "RPBE points that settle a minimum, and its search for lower states, in the DFT code (81 atoms): 451 s on 16 vCPUs (AMD EPYC).", "RPBE points that settle a saddle, and its search for lower states, in the DFT code (81 atoms): 453 s on 16 vCPUs (AMD EPYC)."]}